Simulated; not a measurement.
{"formula": "Lu2Sn2O7", "space_group": "Fd-3m", "property": "point defect", "of": {"defect": "Mg on Lu's site"}, "method": {"name": "HSE06 supercell at one k-point, with the atoms held where r²SCAN left them after a search in PBEsol, and corrected for its size", "program": "VASP 6.6.1, with our DFT code for the band gap and the permittivities, and pydefect 0.10.1 for the correction", "known_error": "Only two deep acceptors' levels were checked, which were 0.06 and 0.13 eV deeper than measured; it binds localised holes less deeply than our study in r²SCAN, by up to 2 eV in the widest gaps."}, "notes": ["This Mg has no valence electron left to give once the defect's charge is −1, so at +1 the further holes are on the host's atoms. Only the nearest neighbours are listed, so longer bonds may be left out.", "The remaining notes are on the crystal's structure and ground state.", "The gap in r²SCAN is typically 20 to 30% too narrow, by our tests."], "caution": "Some of these results are doubtful; see the notes after them.", "values": {"host_band_gap_eV": 4.42, "stable_charges": null, "transition_levels": [{"charges": "+2/+1", "above_valence_band_eV": null, "below_conduction_band_eV": null}, {"charges": "+1/-1", "above_valence_band_eV": null, "below_conduction_band_eV": null}]}, "structure": {"origin_choice": 2, "cell": {"a": 10.3}, "sites": [["Lu", "16c", 0, 0, 0], ["Sn", "16d", 0.5, 0.5, 0.5], ["O", "8a", 0.125, 0.125, 0.125], ["O", "48f", 0.4098, 0.125, 0.125]], "relaxed_in": "r²SCAN", "starting_structure": "a calculated one from the Materials Project"}, "ground_state": {"method": "r²SCAN", "program": "our DFT code", "energy_above_hull_meV_per_atom": 0, "magnetic_order": "none"}, "notes_on_the_results": {"notes": ["Charges from +3 to −1 were calculated, in a supercell of 88 atoms whose images lie 10.3 Å apart. There, at one mean-value k-point, away from Γ, VASP relaxed 16 defect structures with PBEsol, and then, with r²SCAN, the best at each charge that the defect held. A relaxation stops, often at its first step in the second functional, once it is predicted to gain under 4 meV more in the first or 8 meV in the second, and that gain is counted. One that runs out of steps may have up to 50 meV left. The size correction (after Kumagai and Oba) uses a static permittivity of 21.", "VASP then ran HSE06 on four of the defect's structures and on the perfect cell, with the atoms held. Those are the states that were stable in r²SCAN or might become so, and the hybrid hasn't tested any other charge. The valence-band top is the perfect cell's highest level, moved by r²SCAN's step from its k-point to the true top, and the gap of 4.4 eV is HSE06's by our DFT code. These values leave out spin–orbit coupling, which narrows the ground state's gap by 0.02 eV.", "The study in r²SCAN has these doubts. The closed shell at a charge of +1 came out unstable beside a stable open one, from whose structure it wasn't started. So a lower form or spin of it may have been missed, and its energy and levels aren't settled. By this method a hole also traps itself in the perfect crystal, by 0.39 eV, so no more than the rest of its depth binds it to the defect. The hybrid ran only on its structures, so a level beside a charge of +1 isn't settled here either.", "As the Fermi level rises through the gap, the defect's charge seems to go from +2 to +1, then −1. (+2/+1) isn't settled, and came out 0.49 eV above the valence-band top and 3.93 eV below the conduction-band bottom. (+1/−1) isn't settled: at a charge of 0, the study in r²SCAN, with self-interaction taken out, traps its hole, and the hybrid binds it less than that study does, and by under 0.6 eV if at all, on a structure from that study. Whatever that state's energy, the charges +1 and −1 cross 0.57 eV above the valence-band top and 3.84 eV below the conduction-band bottom, so the acceptor level is at least that deep. The charge of +1 may not be stable at all, since the state at a charge of 0 may lie lower.", "Counting from the valence-band top, the study from r²SCAN's energies, in the same gap, has (+2/0) unsettled at 0.44 eV; (0/−1) at 0.80 eV. That study's energy at a charge of 0 isn't plain r²SCAN's, whose self-interaction tends to spread a carrier. The trapped hole's energy is taken from its orbital, as calculated in the same structure without that carrier. Not all of that study's levels are settled.", "At a charge of −1, it has 5 O at 2.14 to 2.40 Å, where Lu had 8 O at 2.23 to 2.45 Å (of which 3 O are now 2.71 to 2.99 Å away), and lies 0.4 Å off the site. At a charge of +1, it has 5 O at 1.99 to 2.30 Å, where Lu had 8 O at 2.23 to 2.45 Å (of which 3 O are now 2.59 to 2.82 Å away), and lies 0.5 Å off the site, and one O atom has moved 1.7 Å off its site, and two O have formed a bond of 1.51 Å. At a charge of +2, with one unpaired electron and 81% of the atoms' spin on two O, it has 5 O at 1.99 to 2.25 Å, where Lu had 8 O at 2.23 to 2.45 Å (of which 3 O are now 2.56 to 2.77 Å away), and lies 0.6 Å off the site, and one O atom has moved 1.6 Å off its site, and two O have formed a bond of 1.40 Å.", "At a charge of +2, HSE06 leaves a force of 2.2 eV/Å, net of any in the perfect cell, on an atom, so that state might gain up to some tenths of an eV by relaxing. With self-interaction taken out, the study in r²SCAN traps a hole 0.80 eV from the valence-band top, at a charge of 0. Methods can differ by half an eV or more on such a carrier, even on one structure.", "These further numbers aren't settled. A state at a charge of 0 isn't counted, since a carrier is bound less than in r²SCAN with its self-interaction taken out. If it is counted, then by HSE06's own states, at +2, +1, 0 and −1, the metastable (0/−1) lies 0.31 eV above the valence-band top.", "HSE06 often makes so wide a gap too narrow, by a few tenths of an eV or, in the widest, by over 2 eV, so levels may lie further from one edge or both than is given, and one just inside the true gap may be missed."]}, "run_times": {"this_property": ["Our DFT code, r²SCAN single point (22 atoms, 4×4×4 k-mesh): 11 s on 4 vCPUs (AMD EPYC).", "Our DFT code, HSE06 single point (22 atoms, 3×3×3 k-mesh): 21 s on 16 vCPUs (AMD EPYC).", "Our DFT code, r²SCAN single point with band energies (22 atoms, 4×4×4 k-mesh, bands at 4 k-points): 11 s on 4 vCPUs (AMD EPYC).", "Our DFT code, r²SCAN DFPT Γ-point phonons, permittivity and Born charges with their ground state (22 atoms, 4×4×4 k-mesh, further k-points of its own for the field's response): 65 s on 16 vCPUs (AMD EPYC).", "pydefect, finite-size charge corrections, 33 runs: 2 to 7 s each on 4 vCPUs, summing to 1.9 min.", "Its runs, timed or not, include those on the perfect crystal, and the semilocal search for the defect's structures."]}}